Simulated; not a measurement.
{"formula": "Mg3Pt12Zn", "space_group": "P4/mmm", "property": "orbital make-up of the electronic states", "method": {"name": "r²SCAN, with Löwdin's projections of the states", "program": "our DFT code", "known_error": "In our tests on 61 crystals, our DFT code and VASP agreed within 0.05 eV on a centre and 1 point on a share nine times in ten, but another choice of orbitals often changes a share by 10 to 60% of itself, and typically moves a centre by 0.1 eV, or by 0.3 for an early metal's d and 0.7 for a metal's p."}, "notes": ["Our DFT code projects the states on free atoms' orbitals, made orthogonal by Löwdin's method, and our own script averages over energy, so counts and shares are approximate.", "A shell's centre is the mean energy of the middle 80% of its filled states, over all its element's atoms, and its marks are the means around their 10% and 90% points. Its count includes its share of the bonds, so a formally empty shell has one too.", "In our tests against measurement (in arXiv:1505.05245 and arXiv:2007.11150), r²SCAN put the d states of Zn and Cd 1.6 to 3.2 eV too high.", "Energies are from the Fermi level, and states are counted down to −12 eV, or −17 for Zn 3d. A shell may have gaps between its marks, so its centre is a mean and needn't be a level. Weight in a distant band can pull a mark far out, and the centre too.", "Densities of states are of both spins, and are converged to about 5%, except beside narrow peaks and in dips. Those at the Fermi level are averaged over about 0.1 eV, so beside a steep edge they take in its tail.", "The rest of the states lies in shells that aren't named, such as most elements' outer s, or in no orbital, as between the atoms. Most metals' empty p shells aren't projected on, so their neighbours' counts and shares take in part of that weight.", "These states are calculated without spin–orbit coupling, which would split Pt 5d."], "structure": {"cell": {"a": 3.922, "c": 15.67}, "sites": [["Mg", "1a", 0, 0, 0], ["Mg", "2g", 0, 0, 0.2518], ["Pt", "1c", 0.5, 0.5, 0], ["Pt", "1d", 0.5, 0.5, 0.5], ["Pt", "2h", 0.5, 0.5, 0.251], ["Pt", "4i", 0, 0.5, 0.1256], ["Pt", "4i", 0, 0.5, 0.3772], ["Zn", "1b", 0, 0, 0.5]], "relaxed_in": "r²SCAN", "starting_structure": "a calculated one from the Alexandria database"}, "values": {"filled_shells": {"Pt 5d": {"electrons_per_atom": 9.1, "centre_eV": -3.34, "lower_mark_eV": -5.7, "upper_mark_eV": -1.1}, "Zn 3d": {"electrons_per_atom": 10.0, "centre_eV": -7.14, "lower_mark_eV": -7.5, "upper_mark_eV": -5.8}}, "states_at_the_fermi_level_per_eV_per_atom": 0.92, "mean_states_per_eV_per_atom_in_ranges_from_the_fermi_level": {"−1.5 to 0 eV": 0.87, "−0.3 to 0 eV": 0.8, "0 to 0.3 eV": 0.84, "0 to 1.5 eV": 0.35}, "shares_at_the_fermi_level_percent": {"Pt 5d": 74, "the rest": 26}, "states_at_the_fermi_level_per_eV_per_atom_of_its_element": {"Pt 5d": 0.91, "Zn 3d": 0.023}}, "ground_state": {"method": "r²SCAN", "program": "our DFT code", "energy_above_hull_meV_per_atom": 0, "magnetic_order": "none"}, "notes_on_the_results": {"notes": ["Within 1.5 eV of the Fermi level the density of states, per eV and atom and averaged over about 0.1 eV, is highest (1.73) at the lower end of that range. Within 1.5 eV of the Fermi level it is lowest (0.095) at +1.20 eV."]}, "run_times": {"this_property": ["Our DFT code, r²SCAN single point with density of states (16 atoms, 243 k-points, 1,445-point k-mesh for the density of states): 51 s on 16 vCPUs (Intel Xeon)."]}}